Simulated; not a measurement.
{"formula": "CrVW2O8", "space_group": "Cmmm", "property": "electronic permittivity and Born charges", "method": {"name": "HSE06 perturbation theory, with the ions held, on the structure from r²SCAN+U (U = 1 eV on Cr, 1 eV on V and 3 eV on W), in its magnetic order", "program": "dft", "known_error": "In our tests of HSE06 on 15 magnetic insulators, beside four in which it gave no value or didn't finish, the electronic permittivity was typically 6% from the measured one, and no crystal's mean error was much over 10%, except in two compounds of Eu, whose values were 20 and 51% too high, but no tested crystal had a moment on a 4d or 5d metal."}, "notes": ["The indices and the reflectance, at normal incidence, hold well below the gap and above the vibrations, and the polarisability is by Clausius and Mossotti's relation. A single permittivity is a mean over directions, and the single index and the reflectance follow from the mean electronic permittivity. The principal indices are listed lowest first, and the birefringence is their spread.", "Tensors have x along a and y in the plane of a and b, and a Born tensor is that of the atom at its site's listed position, with a row for each direction of the field. An element's sites are numbered in the structure's order.", "The values leave out spin–orbit coupling.", "The remaining notes are on the crystal's structure and ground state.", "The gap in r²SCAN+U may be too narrow, but a U on Mo or W can also open a gap in a crystal that is really a metal.", "The magnetic orders were compared without spin–orbit coupling, which is strong on W, and can change which is lowest.", "r²SCAN+U can choose the wrong magnetic order, or give one to a crystal that really has none."], "caution": "Some of these results are doubtful; see the notes after them.", "values": {"electronic_permittivity": 5.86, "refractive_index": 2.42, "principal_refractive_indices": [2.311, 2.433, 2.516], "birefringence": 0.205, "reflectance_below_the_gap": 0.173, "electronic_polarisability_Å3_per_formula_unit": 19.1, "electronic_permittivity_tensor": [[6.33, 0, 0], [0, 5.34, 0], [0, 0, 5.92]], "born_charges_e": [{"site": "Cr", "mean": 3.92, "tensor": [[4.08, 0, 0], [0, 4.25, 0], [0, 0, 3.43]]}, {"site": "V", "mean": 4.27, "tensor": [[4.06, 0, 0], [0, 5.07, 0], [0, 0, 3.67]]}, {"site": "W", "mean": 6.71, "tensor": [[8.52, 0, 0], [0, 3.85, 0], [0, 0, 7.77]]}, {"site": "O1", "mean": -2.51, "tensor": [[-1.25, 0, 0], [0, -3.03, 0], [0, 0, -3.26]]}, {"site": "O2", "mean": -2.69, "tensor": [[-1.38, 0, 0], [0, -3.43, 0], [0, 0, -3.26]]}, {"site": "O3", "mean": -2.8, "tensor": [[-4.98, 0, -0.04], [0, -1.02, 0], [0.04, 0, -2.4]]}]}, "structure": {"cell": {"a": 6.386, "b": 6.486, "c": 6.259}, "sites": [["Cr", "2a", 0, 0, 0], ["V", "2d", 0, 0, 0.5], ["W", "4l", 0, 0.5, 0.2485], ["O", "4i", 0, 0.3052, 0], ["O", "4j", 0, 0.3051, 0.5], ["O", "8o", 0.2013, 0, 0.2466]], "relaxed_in": "r²SCAN+U (U = 1 eV on Cr, 1 eV on V and 3 eV on W)", "starting_structure": "a calculated one, made by putting other elements into a structure from the Materials Project or the Crystallography Open Database and relaxing it with the learned potential PET-OMat"}, "ground_state": {"method": "r²SCAN+U", "program": "dft", "energy_above_hull_meV_per_atom": 0, "magnetic_order": "ferromagnetic"}, "notes_on_the_results": {"notes": ["Where the gap without exact exchange is narrow or closed, as it is here, HSE06's electronic permittivity can be far off.", "The structure's stability wasn't tested in HSE06. In r²SCAN+U a vibration at Γ is imaginary, at 325i cm⁻¹.", "The remaining notes are on the crystal's structure and ground state.", "The gap depends on the magnetic order: on the k-points of the final runs in r²SCAN+U, an order with opposed spins at +6.0 meV per Cr or V or W atom has a gap about 0.4 eV wider than the given order's.", "A U works against bonds between atoms of Mo or W, and favours moments in their place. In this crystal, atoms of Mo or W have moments, and their polyhedra share edges or faces. Not all such neighbours really bond. But if these do, their moments, their couplings and the gap may be false, and a form with shorter bonds may be more stable. An oxide may also seem much more stable than it is: of 36 with such moments, the U lowered the energy above the hull in 28, and by over 100 meV per atom in 11."]}, "run_times": {"this_property": ["HSE06 single point (12 atoms, 72 k-points, spin-polarised): 17 min on 16 vCPUs (AMD EPYC).", "HSE06 DFPT permittivity and Born charges with their ground state (12 atoms, 72 k-points, further k-points of its own for the field's response, spin-polarised): 2.8 min on 32 vCPUs (AMD EPYC).", "Together these used 5.9 vCPU-hours."]}}